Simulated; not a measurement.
{"formula": "RbLi2Sb", "space_group": "Pmmn", "property": "refractive index and optical absorption", "method": {"name": "r²SCAN+rVV10 by independent particles, moved to HSE06's gap, without excitons, local fields, phonons or spin–orbit coupling", "program": "dft", "known_error": "In our tests on 54 crystals with direct gaps over 1.2 eV, it missed the refractive index measured below the gap by 3% on average, while Abbe numbers were about a quarter too high, and absorption near the edge was often only half the measured."}, "notes": ["If p, d or f levels of Sb form a band edge, spin–orbit coupling mixes them, which can brighten a weak or forbidden transition, though not one that parity forbids, and can shrink the spread between polarisations.", "The onsets share the error of HSE06's gap. In our tests on 150 semiconductors to which it gave 1 to 4 eV, HSE06 missed the measured gap by 0.3 eV on average, and was up to about 1 eV too narrow in ionic ones.", "The remaining notes are on the crystal's structure and ground state.", "The gap in r²SCAN+rVV10 is typically 20 to 30% too narrow, by our tests."], "caution": "Some of these results are doubtful; see the notes after them.", "values": {"refractive_index_at_long_wavelengths": 2.47, "electronic_permittivity": 6.09, "refractive_index_at_589_nm": 2.95, "refractive_index_at_589_nm_by_polarisation": {"along a": 2.82, "along b": 3.03, "along c": 2.99}, "birefringence_at_long_wavelengths": 0.029, "birefringence_at_589_nm": 0.219, "abbe_number": null, "onset_of_direct_absorption_at_1_per_μm_eV": 1.95, "onset_above_band_gap_eV": 0.54, "onset_of_direct_absorption_at_10_per_μm_eV": 2.51, "direct_absorption_at_589_nm_per_μm": 2.1, "efficiency_of_an_ideal_solar_cell_0.5_μm_thick_by_direct_absorption_percent": 19.8}, "structure": {"origin_choice": 2, "cell": {"a": 4.773, "b": 7.313, "c": 6.666}, "sites": [["Rb", "2a", 0.25, 0.25, 0.1074], ["Li", "4e", 0.25, 0.0587, 0.5922], ["Sb", "2b", 0.25, 0.75, 0.3447]], "relaxed_in": "r²SCAN+rVV10", "starting_structure": "a calculated one, made by putting other elements into a structure from the Materials Project or the Crystallography Open Database and relaxing it with the learned potential PET-OMat"}, "ground_state": {"method": "r²SCAN+rVV10", "program": "dft", "energy_above_hull_meV_per_atom": 0, "magnetic_order": "none"}, "notes_on_the_results": {"notes": ["Every transition is moved up by 0.19 eV, which makes the least direct gap 1.41 eV, as in HSE06. That is also its band gap.", "The transition across r²SCAN+rVV10's least direct gap, at Γ, is weak: its Kane energy 2|p|²/m is 0.60 eV, as a mean over polarisations (1.8 along a, 0.00 along b and 0.00 along c). The first transition at that point whose mean Kane energy is 1 eV or more lies 0.52 eV higher.", "Direct absorption that is under 1 per μm, but can still matter in a thick piece, begins at the least direct gap of 1.41 eV.", "Some polarisation reaches 1 per μm at 1.93 eV, and at 2.28 eV all of them do, a spread of 0.35 eV. By axis, it is first reached at 2.26 eV along a, 1.93 eV along b and 2.28 eV along c.", "Up to 8 eV, the mean ε₂, smoothed by 0.1 eV, has peaks of 12 at 3.6 eV and 8.3 at 4.9 eV.", "Light of 589 nm lies above the direct gap, so the index there is the real part of a complex one, which we haven't tested and which can change fast with the wavelength. The mean index rises by 0.4987 from 656 to 486 nm, for an Abbe number of 3.9, which doesn't count, since the crystal absorbs at or near those wavelengths.", "Sunlight (AM1.5G) offers 32.3 mA/cm² above the band gap of 1.41 eV, of which a film 500 nm thick on a mirror, with no reflection at its front, absorbs 19.5. With only the radiative loss of a perfect absorber with that gap, a film's efficiency would be 19.8%.", "Spin–orbit coupling, which is left out, narrows the least direct gap by 0.06 eV, and may move the onsets by as much."]}, "run_times": {"this_property": ["HSE06 single point (8 atoms, 64 k-points): 11 s on 16 vCPUs (Intel Xeon).", "r²SCAN+rVV10 single point with independent-particle optics (8 atoms, 72 k-points, 36-point k-mesh for the optics, 72 bands, k·p interpolation between the k-points): 30 s on 4 vCPUs (AMD EPYC).", "r²SCAN+rVV10 single point with independent-particle optics (8 atoms, 72 k-points, 1 k-point for the optics, 14 empty bands): 12 s on 4 vCPUs (AMD EPYC).", "Together these used 5.7 vCPU-minutes."]}}